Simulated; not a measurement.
{"formula": "Zr3FeIr2Ga2Al", "space_group": "Cm", "property": "magnetic moments under pressure", "method": {"name": "r²SCAN, from cells of slightly less and more volume with the shape and atoms relaxed, at 0 K", "program": "dft", "known_error": "In our tests of r²SCAN on three strongly magnetic metals, the net moment's fall with pressure was within 12% of the measured one in two of them, but three times too small in YFe₂, and in 29 crystals whose d ln m/d ln V was 1 or more, another meta-GGA found no magnetic order in half, and typically differed by a factor of two in the rest."}, "notes": ["The values leave out spin–orbit coupling.", "The remaining notes are on the crystal's structure and ground state.", "r²SCAN puts the magnetic metals Cr, Fe and Co too low in energy beside many of their compounds, so one that has been made can seem unstable, most of all where that element is among its competing phases.", "r²SCAN can give a metal moments that are too large, or that the real one lacks, and can choose the wrong order."], "caution": "The crystal's structure or ground state is in some doubt; see the notes after the results.", "values": {"log_moment_slope_with_log_volume": 1.59, "hydrostatic_bulk_modulus_GPa": 158}, "structure": {"cell": {"a": 14.712, "b": 6.42, "c": 7.384, "beta": 119.92}, "sites": [["Zr", "4b", 0, 0.2471, 0], ["Zr", "4b", 0.1177, 0.2528, 0.6129], ["Zr", "4b", 0.3065, 0.2512, 0.2259], ["Fe", "4b", 0.3078, 0.2936, 0.6126], ["Ir", "2a", 0.14, 0, 0.9434], ["Ir", "2a", 0.4717, 0, 0.2826], ["Ir", "2a", 0.6362, 0, 0.94], ["Ir", "2a", 0.9756, 0, 0.2856], ["Ga", "2a", 0.1776, 0, 0.3503], ["Ga", "2a", 0.3088, 0, 0.8759], ["Ga", "2a", 0.6653, 0, 0.3279], ["Ga", "2a", 0.808, 0, 0.8976], ["Al", "2a", 0.4383, 0, 0.6128], ["Al", "2a", 0.9505, 0, 0.6134]], "relaxed_in": "r²SCAN", "starting_structure": "a calculated one from the Open Quantum Materials Database"}, "ground_state": {"method": "r²SCAN", "program": "dft", "energy_above_hull_meV_per_atom": 55, "magnetic_order": "ferromagnetic", "kind_of_order_is_decided_in_this_method": false}, "notes_on_the_results": {"notes": ["With 2% less and more volume (steps of 0.02 in ln V), and the shape and atoms relaxed, in the same magnetic order, the pressure changes by +3.29 and −3.02 GPa, which is a bulk modulus of 158 GPa. Each 1% of volume changes a by 0.28%, b by 0.43% and c by 0.28%, and the angles too.", "The integral of the spin density's size, which is 0.32 μB per atom, changes by −3.14% when squeezed and by +3.20% when stretched, so d ln m/d ln V is 1.59. The net moment changes by −0.020 and +0.016 μB per formula unit.", "The remaining notes are on the crystal's structure and ground state.", "The crystal's relaxation began in space group Amm2 with 9 atoms in the primitive cell, and didn't keep that symmetry.", "The magnetic order is undecided, since an order that lay near or below parallel spins in rougher runs has no final run on this structure."]}, "run_times": {"this_property": ["r²SCAN relaxation in a fixed cell, 11 runs (36 atoms, 144 k-points, spin-polarised): from 5.7 min (4 steps) to 23 min (3 steps) on 16 vCPUs, summing to 2.6 h."]}}